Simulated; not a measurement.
{"formula": "C14H8Br2F2O2", "space_group": "P2_1/c", "property": "Bader charges", "method": {"name": "r²SCAN+rVV10, with Bader's analysis of the density", "program": "our DFT code", "known_error": "In our tests on over 100 crystals, our DFT code's and VASP's mean charges of an element differed by 0.01 e in the median, and by about 0.3 e at most, in perchlorates, where our DFT code's match a calculation with all the electrons."}, "notes": ["Sites are numbered by element in the order of the structure's list, and are given only where an element's atoms differ by 0.05 e or more.", "A Bader charge is not an oxidation state: in a salt it's usually smaller, and in an alloy it also counts how the atoms share the space.", "Our own script averages the atoms' charges, and gives any maximum of the density on a bond between two like atoms of a non-metal or metalloid to those atoms.", "The remaining notes are on the crystal's structure and ground state.", "In a crystal of molecules, the gap in r²SCAN+rVV10 was typically 35 to 45% narrower than by G₀W₀ in our tests."], "values": {"mean_charges_e": {"C": 0.23, "H": 0.09, "O": -1.19, "Br": -0.1, "F": -0.68}, "charges_of_unlike_sites_e": {"C1": 0.39, "C2": 0.02, "C3": 0.03, "C4": 1.25, "C5": 0.01, "C6": -0.11, "C7": 0.03}, "mean_basin_volumes_Å3": {"C": 9.9, "H": 6.3, "O": 14.5, "Br": 34.4, "F": 15.0}}, "structure": {"cell": {"a": 3.956, "b": 5.605, "c": 28.905, "beta": 92.19}, "sites": [["C", "4e", -0.0046, 0.1611, 0.0922], ["C", "4e", 0.0522, 0.5973, 0.3622], ["C", "4e", 0.0685, 0.246, 0.1731], ["C", "4e", 0.0982, 0.5573, 0.4856], ["C", "4e", 0.1593, 0.1298, 0.5808], ["C", "4e", 0.2333, 0.0445, 0.6618], ["C", "4e", 0.2799, 0.5197, 0.1161], ["H", "4e", 0.0334, 0.1979, 0.2088], ["H", "4e", 0.1817, 0.0669, 0.8542], ["H", "4e", 0.1962, 0.0817, 0.5451], ["H", "4e", 0.4093, 0.6831, 0.1075], ["O", "4e", 0.132, -0.0007, 0.9412], ["Br", "4e", 0.4011, 0.6574, 0.2103], ["F", "4e", 0.297, 0.7363, 0.5015]], "relaxed_in": "r²SCAN+rVV10", "starting_structure": "a measured one from the Crystallography Open Database"}, "ground_state": {"method": "r²SCAN+rVV10", "program": "our DFT code", "energy_above_hull_meV_per_atom": 342, "magnetic_order": "none"}, "run_times": {"this_property": ["Our DFT code, r²SCAN+rVV10 single point with Bader charges (56 atoms, 60 k-points): 18 s on 16 vCPUs (AMD EPYC)."]}}